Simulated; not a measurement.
{"formula": "YZn2Al", "space_group": "Cmcm", "property": "relaxed structure and formation energy", "method": {"name": "r²SCAN", "program": "dft", "known_error": "On alloys and other crystals with few anions or none in our tests, it missed measured formation enthalpies by 0.05 eV per atom and volumes by 1.5% on average. Its competing phases and elements may have used any of our builds. Put on one zero, their energies agreed within 0.13 meV per atom in nine of ten, but about one magnetic run in fifty ended in another state."}, "notes": ["A learned potential took the relaxation's first steps, and DFT finished it. No distortion of lower symmetry was looked for, except any that an order of spins or orbitals brings, so the crystal may be unstable against one.", "The hull is built from a list of measured and predicted phases of these elements, in the same method. Most of those were relaxed by a learned potential and then loosely by DFT, which in a few left the potential's cell as it was.", "In our tests the cohesive energies of 22 transition metals missed by 0.4 eV per atom on average, and a compound carries its elements' errors in proportion.", "The states at the Fermi level are averaged over about 0.1 eV.", "The formation energy is relative to hcp Y (ferromagnetic in r²SCAN, unlike the real metal; the moments lower that metal by about 40 meV per Y atom), hcp Zn and fcc Al.", "Our list of phases has no other structure of this formula, so none was compared."], "structure": {"cell": {"a": 4.416, "b": 10.332, "c": 6.489}, "sites": [["Y", "4c", 0, 0.0958, 0.25], ["Zn", "8f", 0, 0.3821, 0.0568], ["Al", "4c", 0, 0.8015, 0.25]], "relaxed_in": "r²SCAN", "before_relaxation": {"source": "a calculated one from the Alexandria database", "space_group": "Cmcm", "cell": {"a": 4.456, "b": 10.394, "c": 6.526}, "sites": [["Y", "4c", 0, 0.0957, 0.25], ["Zn", "8f", 0, 0.3813, 0.0555], ["Al", "4c", 0, 0.8018, 0.25]]}}, "values": {"formation_energy_eV_per_atom": -0.457, "energy_above_hull_meV_per_atom": 5, "cohesive_energy_eV_per_atom": 3.12, "band_gap_eV": 0.0, "states_at_fermi_level_per_eV_per_atom": 0.28, "unenhanced_sommerfeld_coefficient_mJ_per_K2_per_mol_of_atoms": 0.67, "density_g_per_cm3": 5.53, "volume_Å3_per_atom": 18.5, "magnetic_order": "none", "dimensions_of_bonding": 3, "is_polar": false, "nearest_neighbours_Å": {"Zn–Zn": 2.51, "Zn–Al": 2.67, "Y–Zn": 2.98}, "neighbours": {"Y": "10 Zn (4 at 2.98, 2 at 3.21 and 4 at 3.36 Å) and 5 Al (1 at 3.04, 2 at 3.06 and 2 at 3.41 Å)", "Zn": "2 Zn at 2.51 and 2.55 Å, 3 Al (2 at 2.67 and 1 at 2.75 Å) and 5 Y (2 at 2.98, 1 at 3.21 and 2 at 3.36 Å)", "Al": "6 Zn (4 at 2.67 and 2 at 2.75 Å) and 5 Y (1 at 3.04, 2 at 3.06 and 2 at 3.41 Å)"}, "shortest_distances_of_other_pairs_Å": {"Y–Y": 3.8}, "lowest_mixture_of_other_formulas": [{"formula": "YZn2Al2", "space_group": "I4/mmm", "share_of_atoms": 0.625, "formation_energy_eV_per_atom": -0.467, "structure_is_by_analogy": true}, {"formula": "YZn2", "space_group": "Imma", "share_of_atoms": 0.375, "formation_energy_eV_per_atom": -0.453, "structure_is_by_analogy": true}], "energy_above_that_mixture_meV_per_atom": 5}, "notes_on_the_results": {"notes": ["The relaxed crystal is itself among the listed phases, one from Alexandria.", "No lower state came from starting with parallel spins.", "Its electrons could fill whole bands, but these overlap the next by at least 1.05 eV."]}, "run_times": {"relaxation_and_ground_state": ["The learned potential PET-MAD, first guess at the structure, which DFT may not use (8 atoms): 14 s on 4 vCPUs (AMD EPYC).", "r²SCAN single point, 5 runs (8 atoms): from 7 s (240 k-points, light settings) to 14 s (600 k-points) on 4 vCPUs (AMD EPYC), summing to 56 s.", "r²SCAN relaxation, 2 runs (8 atoms): 11 s (300 k-points, 5 steps) and 12 s (600 k-points, 4 steps) on 16 vCPUs (AMD EPYC).", "r²SCAN single point with band energies (8 atoms, 300 k-points, bands at 262 k-points): 8 s on 16 vCPUs (AMD EPYC).", "Together these used 13 vCPU-minutes."]}}